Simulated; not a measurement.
{"material": "Nb₂AlC on SiGe(001)", "family": "metallic compounds on silicon and germanium", "design": {"semiconductor": "SiGe", "face": "(001)", "contact": "Nb2AlC"}, "name": "Nb₂AlC on SiGe(001)", "semiconductor": "SiGe", "semiconductor_face": "(001)", "contact": "Nb2AlC", "contact_structure": "MAX phase", "contact_space_group": "P6_3/mmc", "spin": "none, so any magnetic order is left out", "terminating_element": null, "segregated_element": null, "method": "Periodic cells of alternating semiconductor and contact, each with two interfaces and its own orientation of the contact, which takes the strain. The learned potential PET-MAD chose each cell's endings and arrangement. Our DFT code then relaxed all but the semiconductor's middle in r²SCAN (PAW, 480 eV). A barrier joins r²SCAN's Fermi level to the bulk's HSE06 band edges through the electrostatic potential in that middle, with spin–orbit coupling in the valence edge. It and the interface energy are means of the cell's two interfaces. The interface energy is against the bulk semiconductor and the strained contact, whose strain energy is the learned potential's, at the chemical potentials given, which are in the middle of any range that is left free, and against the pure element for any added atoms. That with no reservoir has each cell at the potentials that favour it least, of those that the two crystals allow. A relaxation has settled once its forces are under 0.12 eV/Å and the next step promises under 0.03 eV, or once they are under 0.35 eV/Å and two steps have gained under 0.03 eV.", "check_against_measurements": {"summary": "This method failed its comparison with measurements on such contacts. Against published barriers of 12 compound contacts on Si and Ge, half of them sputtered nitrides and most with one reading, it was 0.30 eV off (root mean square). The difference between two contacts was 0.36 eV off, which is worse than the 0.26 eV of predicting none, and had the right sign in only 7 of 18 pairs that differ by 0.2 eV or more. Three of the nitrides, including the worst miss, had an amorphous layer at the interface, which the calculation lacks, but it fails without them too. SiGe and interface energies are unchecked. So these values are this method's, and aren't known to be a real contact's.", "properties": {}}, "notes": ["with one cell, the barrier is that of the arrangement found, and another search could give a different one", "every interface is clean and at 0 K; the search lets the outer 3 to 4 Å of each crystal mix, which for a reactive metal can take up most or all of the contact, as that may be only 11 Å thick", "the search is short and can miss the lowest arrangement, and the barriers have no image lowering or band bending", "the k-mesh is shifted to leave out the zone's centre, so states at a band's very edge aren't sampled; a negative barrier means that the Fermi level lies in the band, and its size is rough", "VASP supplied the band edges' small steps from the k-mesh to the true extrema, and the spin–orbit shift", "SiGe is an ordered crystal, which stands for the alloy with equal parts"], "electron_barrier_eV": 0.5, "hole_barrier_eV": 0.53, "hse06_band_gap_eV": 1.03, "interface_energy_J_per_m2": 0.66, "interface_energy_with_no_reservoir_J_per_m2": 1.64, "values_are": "means over the cells", "cells_without_a_result": 0, "barrier_standard_error_eV": 0.14, "barrier_standard_error_is": "from the 0.14 eV by which such a contact's cells usually scatter", "chemical_potentials_against_the_elements_eV": {"Si": 0.01, "Ge": 0.01, "Nb": -0.41, "Al": -0.84, "C": -0.84}, "cells": [{"contact_face": "(0001)", "contact_strains_percent": [3.1, -0.8], "area_angstrom2": 76.9, "formula": "C27Al18Ge45Nb56Si49", "electron_barrier_eV": 0.5, "hole_barrier_eV": 0.53, "interface_energy_J_per_m2": 0.66, "rough_electron_barriers_at_the_semiconductors_upper_and_lower_faces_from_the_field_in_its_middle_eV": [0.62, 0.39], "k_mesh": [6, 2, 1], "largest_force_eV_per_angstrom": 0.098, "relaxation_settled": true, "thickest_mixed_layer_angstrom": 0.6, "contact_atoms": 101, "contact_atoms_over_3.6_angstrom_from_the_semiconductors": 72, "structure_from_the_learned_potential": {"lattice_angstrom": [[3.921, 3.921, 0.0], [-11.762, 7.841, 0.0], [-1.55, 2.926, 44.606]], "species": ["Nb", "Nb", "Nb", "Nb", "Nb", "Nb", "Nb", "Nb", "Nb", "C", "C", "C", "C", "C", "C", "C", "C", "C", "Nb", "Nb", "Nb", "Nb", "Nb", "Nb", "Nb", "Nb", "Nb", "Si", "Si", "Si", "Si", "Si", "Nb", "Ge", "Ge", "Ge", "Ge", "Ge", "Si", "Si", "Si", "Si", "Si", "Ge", "Ge", "Ge", "Ge", "Ge", "Si", "Si", "Si", "Si", "Si", "Ge", "Ge", "Ge", "Ge", "Ge", "Si", "Si", "Si", "Si", "Si", "Ge", "Ge", "Ge", "Ge", "Ge", "Si", "Si", "Si", "Si", "Si", "Ge", "Ge", "Ge", "Ge", "Ge", "Si", "Si", "Si", "Si", "Si", "Ge", "Ge", "Ge", "Ge", "Ge", "Si", "Si", "Si", "Si", "Si", "Ge", "Ge", "Ge", "Ge", "Ge", "Si", "Si", "Si", "Si", "Si", "Ge", "Ge", "Ge", "Ge", "Ge", "Si", "Si", "Si", "Si", "Si", "Ge", "Nb", "Ge", "Ge", "Si", "Ge", "Si", "Ge", "Si", "Si", "Nb", "Nb", "Nb", "Nb", "Nb", "Nb", "Nb", "Nb", "Nb", "C", "C", "C", "C", "C", "C", "C", "C", "C", "Nb", "Nb", "Nb", "Nb", "Nb", "Nb", "Nb", "Nb", "Nb", "Al", "Al", "Al", "Al", "Al", "Al", "Al", "Al", "Al", "Nb", "Nb", "Nb", "Nb", "Nb", "Nb", "Nb", "Nb", "Nb", "C", "C", "C", "C", "C", "C", "C", "C", "C", "Nb", "Nb", "Nb", "Nb", "Nb", "Nb", "Nb", "Nb", "Nb", "Al", "Al", "Al", "Al", "Al", "Al", "Al", "Al", "Al"], "cartesian_positions_angstrom": [[-0.588, 1.242, -16.217], [0.266, 4.302, -16.202], [-2.772, 3.402, -16.186], [-9.267, 9.922, -16.184], [-4.084, 8.65, -16.161], [-4.939, 5.595, -16.158], [-1.876, 6.446, -16.157], [-10.132, 6.876, -16.151], [-7.123, 7.775, -16.146], [0.697, 2.529, -15.026], [-7.957, 11.264, -15.015], [-3.639, 6.878, -14.965], [-2.362, 1.678, -14.964], [-4.459, 3.82, -14.951], [-6.707, 6.017, -14.924], [-1.464, 4.703, -14.931], [-5.836, 9.081, -14.877], [-8.854, 8.189, -14.88], [2.009, 3.825, -13.846], [-6.229, 4.237, -13.774], [-10.651, 8.654, -13.768], [-5.386, 7.348, -13.736], [-1.042, 2.978, -13.739], [-3.195, 5.127, -13.668], [-8.377, 6.459, -13.657], [-7.593, 9.567, -13.641], [-0.132, 6.011, -13.585], [0.528, 3.863, -11.814], [3.554, 3.772, -11.79], [-7.091, 7.785, -11.75], [-4.696, 4.085, -11.746], [-3.897, 7.967, -11.703], [-2.073, 3.93, -11.259], [-0.078, 5.91, -10.561], [0.017, 1.839, -10.513], [-7.775, 9.71, -10.432], [-3.915, 5.994, -10.356], [-7.86, 5.98, -10.349], [-1.982, 2.028, -9.137], [-9.798, 9.725, -9.085], [-1.946, 5.808, -9.02], [-5.878, 5.887, -8.987], [-5.88, 9.881, -8.983], [1.957, 3.913, -7.749], [-5.87, 7.872, -7.627], [-1.955, 7.825, -7.638], [-1.951, 3.885, -7.591], [-9.817, 7.872, -7.572], [-0.044, 0.01, -6.255], [-3.916, 7.839, -6.241], [-7.83, 7.85, -6.231], [0.039, 3.916, -6.262], [-3.927, 3.915, -6.235], [0.0, 1.96, -4.852], [-7.841, 5.881, -4.852], [-7.841, 9.802, -4.852], [0.0, 5.881, -4.852], [-3.921, 5.881, -4.852], [-5.881, 9.802, -3.465], [-1.96, 5.881, -3.465], [-5.881, 5.881, -3.465], [1.96, 1.96, -3.465], [-1.96, 1.96, -3.465], [-9.802, 7.841, -2.079], [-5.881, 3.921, -2.079], [-5.881, 7.841, -2.079], [1.96, 3.921, -2.079], [-1.96, 3.921, -2.079], [-3.921, 7.841, -0.693], [0.0, 3.921, -0.693], [-3.921, 3.921, -0.693], [-7.841, 7.841, -0.693], [0.0, 0.0, -0.693], [-7.841, 5.881, 0.693], [0.0, 5.881, 0.693], [-3.921, 5.881, 0.693], [-7.841, 9.802, 0.693], [0.0, 1.96, 0.693], [-1.96, 5.881, 2.079], [1.96, 1.96, 2.079], [-1.96, 1.96, 2.079], [-5.881, 5.881, 2.079], [-5.881, 9.802, 2.079], [-5.881, 3.921, 3.465], [1.96, 3.921, 3.465], [-1.96, 3.921, 3.465], [-5.881, 7.841, 3.465], [-9.802, 7.841, 3.465], [0.0, 3.921, 4.852], [-7.841, 7.841, 4.852], [0.0, 0.0, 4.852], [-3.921, 3.921, 4.852], [-3.921, 7.841, 4.852], [0.069, 5.883, 6.232], [-7.88, 9.785, 6.289], [-0.026, 1.966, 6.252], [-3.903, 5.886, 6.257], [-7.844, 5.878, 6.184], [-5.837, 9.752, 7.592], [-5.932, 5.864, 7.594], [-1.87, 5.95, 7.597], [-1.94, 1.976, 7.716], [1.866, 1.916, 7.715], [-2.006, 4.028, 8.998], [-5.863, 7.795, 8.984], [-9.89, 7.712, 9.046], [-5.872, 3.964, 9.039], [1.91, 3.92, 9.114], [-7.876, 8.264, 10.211], [-3.942, 4.802, 10.272], [-3.909, 7.214, 10.302], [-7.784, 10.667, 10.414], [-0.123, 4.004, 10.484], [0.076, 1.798, 11.41], [2.101, 3.911, 12.035], [-5.869, 5.554, 12.371], [-0.503, 5.513, 12.378], [-3.717, 4.128, 12.474], [-7.706, 7.542, 12.486], [-3.877, 7.784, 12.591], [-6.961, 10.364, 12.624], [-1.92, 2.489, 12.654], [-9.685, 9.304, 12.723], [0.026, 1.982, 14.501], [-1.3, 7.195, 14.504], [-2.104, 4.166, 14.582], [-4.321, 6.258, 14.58], [-6.477, 8.552, 14.6], [-9.538, 7.638, 14.621], [-7.373, 5.475, 14.624], [0.932, 5.025, 14.678], [-8.688, 10.712, 14.695], [-3.017, 7.631, 15.812], [-6.047, 6.773, 15.818], [-3.902, 4.545, 15.827], [-11.28, 8.111, 15.847], [-8.208, 8.95, 15.854], [-0.836, 5.483, 15.856], [1.321, 3.275, 15.87], [-5.183, 9.81, 15.876], [-1.69, 2.416, 15.874], [-2.586, 5.89, 17.044], [-5.637, 5.007, 17.046], [-4.746, 8.052, 17.054], [-3.465, 2.851, 17.056], [-7.789, 7.206, 17.066], [-9.987, 9.375, 17.07], [-0.408, 3.703, 17.069], [-6.917, 10.258, 17.081], [2.667, 4.597, 17.09], [-7.373, 5.438, 19.288], [-4.331, 6.303, 19.287], [-9.546, 7.625, 19.297], [-6.494, 8.491, 19.292], [0.031, 1.967, 19.298], [-8.684, 10.672, 19.298], [-2.163, 4.147, 19.292], [0.889, 5.015, 19.296], [-1.296, 7.183, 19.286], [-4.757, 8.063, 21.517], [-5.631, 5.013, 21.52], [-6.933, 10.242, 21.517], [-7.805, 7.192, 21.518], [2.647, 4.582, 21.516], [-9.983, 9.372, 21.518], [-3.454, 2.839, 21.518], [-0.405, 3.711, 21.519], [-2.583, 5.886, 21.521], [-5.191, 9.813, 22.745], [-6.062, 6.765, 22.747], [-11.287, 8.07, 22.742], [-8.238, 8.941, 22.744], [-1.705, 2.408, 22.747], [1.346, 3.279, 22.743], [-3.883, 4.587, 22.752], [-0.834, 5.457, 22.751], [-3.013, 7.636, 22.749], [-7.366, 5.464, 23.972], [-4.316, 6.336, 23.972], [-9.54, 7.638, 23.973], [-6.493, 8.511, 23.975], [0.048, 1.974, 23.97], [-8.666, 10.688, 23.97], [-2.135, 4.151, 23.977], [0.918, 5.022, 23.971], [-1.265, 7.204, 23.972], [-4.747, 8.099, 26.204], [-5.626, 5.05, 26.192], [-6.926, 10.262, 26.211], [-7.798, 7.213, 26.212], [2.684, 4.592, 26.202], [-9.957, 9.395, 26.203], [-3.439, 2.839, 26.192], [-0.364, 3.709, 26.198], [-2.57, 5.922, 26.185]]}, "structure_relaxed_in_r2scan": {"lattice_angstrom": [[3.921, 3.921, 0.0], [-11.762, 7.841, 0.0], [-1.562, 2.911, 44.597]], "species": ["Nb", "Nb", "Nb", "Nb", "Nb", "Nb", "Nb", "Nb", "Nb", "C", "C", "C", "C", "C", "C", "C", "C", "C", "Nb", "Nb", "Nb", "Nb", "Nb", "Nb", "Nb", "Nb", "Nb", "Si", "Si", "Si", "Si", "Si", "Nb", "Ge", "Ge", "Ge", "Ge", "Ge", "Si", "Si", "Si", "Si", "Si", "Ge", "Ge", "Ge", "Ge", "Ge", "Si", "Si", "Si", "Si", "Si", "Ge", "Ge", "Ge", "Ge", "Ge", "Si", "Si", "Si", "Si", "Si", "Ge", "Ge", "Ge", "Ge", "Ge", "Si", "Si", "Si", "Si", "Si", "Ge", "Ge", "Ge", "Ge", "Ge", "Si", "Si", "Si", "Si", "Si", "Ge", "Ge", "Ge", "Ge", "Ge", "Si", "Si", "Si", "Si", "Si", "Ge", "Ge", "Ge", "Ge", "Ge", "Si", "Si", "Si", "Si", "Si", "Ge", "Ge", "Ge", "Ge", "Ge", "Si", "Si", "Si", "Si", "Si", "Ge", "Nb", "Ge", "Ge", "Si", "Ge", "Si", "Ge", "Si", "Si", "Nb", "Nb", "Nb", "Nb", "Nb", "Nb", "Nb", "Nb", "Nb", "C", "C", "C", "C", "C", "C", "C", "C", "C", "Nb", "Nb", "Nb", "Nb", "Nb", "Nb", "Nb", "Nb", "Nb", "Al", "Al", "Al", "Al", "Al", "Al", "Al", "Al", "Al", "Nb", "Nb", "Nb", "Nb", "Nb", "Nb", "Nb", "Nb", "Nb", "C", "C", "C", "C", "C", "C", "C", "C", "C", "Nb", "Nb", "Nb", "Nb", "Nb", "Nb", "Nb", "Nb", "Nb", "Al", "Al", "Al", "Al", "Al", "Al", "Al", "Al", "Al"], "cartesian_positions_angstrom": [[-0.582, 1.25, -16.218], [0.275, 4.315, -16.185], [-2.752, 3.426, -16.171], [-9.264, 9.942, -16.187], [-4.064, 8.658, -16.161], [-4.934, 5.599, -16.151], [-1.872, 6.466, -16.155], [-10.125, 6.899, -16.152], [-7.106, 7.786, -16.138], [0.722, 2.53, -15.023], [-7.945, 11.289, -15.002], [-3.631, 6.891, -14.954], [-2.352, 1.687, -14.963], [-4.466, 3.824, -14.935], [-6.696, 6.034, -14.912], [-1.45, 4.725, -14.919], [-5.824, 9.09, -14.891], [-8.852, 8.206, -14.895], [2.009, 3.846, -13.838], [-6.249, 4.254, -13.756], [-10.627, 8.665, -13.744], [-5.378, 7.37, -13.719], [-1.029, 2.988, -13.749], [-3.188, 5.128, -13.658], [-8.395, 6.47, -13.68], [-7.584, 9.584, -13.672], [-0.132, 6.029, -13.59], [0.526, 3.822, -11.798], [3.545, 3.762, -11.771], [-7.133, 7.772, -11.751], [-4.737, 4.053, -11.716], [-3.877, 7.949, -11.677], [-2.076, 3.935, -11.283], [-0.095, 5.897, -10.572], [0.024, 1.828, -10.476], [-7.796, 9.7, -10.429], [-3.924, 5.969, -10.347], [-7.875, 5.98, -10.339], [-1.983, 1.986, -9.117], [-9.792, 9.712, -9.048], [-1.967, 5.84, -8.986], [-5.899, 5.886, -8.98], [-5.905, 9.869, -8.971], [1.943, 3.901, -7.725], [-5.876, 7.869, -7.624], [-1.946, 7.836, -7.619], [-1.952, 3.879, -7.616], [-9.818, 7.853, -7.559], [-0.042, 0.01, -6.248], [-3.92, 7.836, -6.24], [-7.832, 7.844, -6.227], [0.023, 3.909, -6.258], [-3.916, 3.916, -6.233], [0.0, 1.96, -4.852], [-7.841, 5.881, -4.852], [-7.841, 9.802, -4.852], [0.0, 5.881, -4.852], [-3.921, 5.881, -4.852], [-5.881, 9.802, -3.465], [-1.96, 5.881, -3.465], [-5.881, 5.881, -3.465], [1.96, 1.96, -3.465], [-1.96, 1.96, -3.465], [-9.802, 7.841, -2.079], [-5.881, 3.921, -2.079], [-5.881, 7.841, -2.079], [1.96, 3.921, -2.079], [-1.96, 3.921, -2.079], [-3.921, 7.841, -0.693], [0.0, 3.921, -0.693], [-3.921, 3.921, -0.693], [-7.841, 7.841, -0.693], [0.0, 0.0, -0.693], [-7.841, 5.881, 0.693], [0.0, 5.881, 0.693], [-3.921, 5.881, 0.693], [-7.841, 9.802, 0.693], [0.0, 1.96, 0.693], [-1.96, 5.881, 2.079], [1.96, 1.96, 2.079], [-1.96, 1.96, 2.079], [-5.881, 5.881, 2.079], [-5.881, 9.802, 2.079], [-5.881, 3.921, 3.465], [1.96, 3.921, 3.465], [-1.96, 3.921, 3.465], [-5.881, 7.841, 3.465], [-9.802, 7.841, 3.465], [0.0, 3.921, 4.852], [-7.841, 7.841, 4.852], [0.0, 0.0, 4.852], [-3.921, 3.921, 4.852], [-3.921, 7.841, 4.852], [0.055, 5.88, 6.222], [-7.883, 9.787, 6.29], [-0.024, 1.968, 6.25], [-3.91, 5.889, 6.26], [-7.845, 5.88, 6.181], [-5.841, 9.758, 7.581], [-5.935, 5.867, 7.591], [-1.877, 5.945, 7.588], [-1.948, 1.974, 7.697], [1.865, 1.925, 7.713], [-2.039, 4.021, 8.979], [-5.872, 7.807, 8.974], [-9.886, 7.719, 9.039], [-5.871, 3.96, 9.038], [1.923, 3.92, 9.12], [-7.873, 8.283, 10.212], [-3.955, 4.812, 10.265], [-3.923, 7.232, 10.278], [-7.793, 10.684, 10.389], [-0.138, 4.029, 10.434], [0.042, 1.838, 11.374], [2.138, 3.91, 12.057], [-5.814, 5.569, 12.37], [-0.437, 5.448, 12.403], [-3.7, 4.088, 12.446], [-7.755, 7.512, 12.5], [-3.945, 7.747, 12.573], [-6.931, 10.402, 12.599], [-1.925, 2.502, 12.663], [-9.755, 9.298, 12.695], [0.032, 1.986, 14.515], [-1.278, 7.188, 14.517], [-2.131, 4.153, 14.612], [-4.311, 6.264, 14.608], [-6.47, 8.543, 14.614], [-9.534, 7.653, 14.607], [-7.382, 5.487, 14.576], [0.935, 5.03, 14.696], [-8.691, 10.708, 14.657], [-3.001, 7.643, 15.792], [-6.045, 6.762, 15.806], [-3.906, 4.538, 15.831], [-11.288, 8.102, 15.83], [-8.209, 8.952, 15.844], [-0.846, 5.474, 15.849], [1.33, 3.269, 15.865], [-5.179, 9.81, 15.844], [-1.694, 2.419, 15.885], [-2.591, 5.892, 17.042], [-5.647, 5.005, 17.04], [-4.75, 8.05, 17.042], [-3.469, 2.853, 17.07], [-7.796, 7.194, 17.054], [-9.975, 9.37, 17.058], [-0.406, 3.713, 17.065], [-6.913, 10.253, 17.065], [2.662, 4.59, 17.083], [-7.395, 5.422, 19.286], [-4.354, 6.288, 19.284], [-9.559, 7.61, 19.294], [-6.511, 8.472, 19.285], [0.016, 1.945, 19.296], [-8.698, 10.658, 19.292], [-2.178, 4.137, 19.291], [0.884, 4.997, 19.298], [-1.321, 7.168, 19.286], [-4.761, 8.062, 21.51], [-5.635, 5.012, 21.513], [-6.937, 10.24, 21.504], [-7.808, 7.19, 21.509], [2.647, 4.576, 21.509], [-9.986, 9.368, 21.51], [-3.456, 2.837, 21.51], [-0.407, 3.707, 21.51], [-2.588, 5.887, 21.515], [-5.189, 9.813, 22.743], [-6.061, 6.763, 22.745], [-11.284, 8.069, 22.741], [-8.237, 8.939, 22.741], [-1.703, 2.409, 22.742], [1.347, 3.278, 22.742], [-3.882, 4.586, 22.748], [-0.832, 5.457, 22.746], [-3.013, 7.637, 22.746], [-7.36, 5.466, 23.978], [-4.313, 6.34, 23.977], [-9.536, 7.641, 23.98], [-6.489, 8.516, 23.978], [0.051, 1.978, 23.973], [-8.661, 10.69, 23.972], [-2.129, 4.158, 23.982], [0.924, 5.027, 23.975], [-1.26, 7.21, 23.976], [-4.735, 8.111, 26.205], [-5.597, 5.067, 26.192], [-6.917, 10.271, 26.207], [-7.782, 7.228, 26.208], [2.712, 4.604, 26.197], [-9.937, 9.417, 26.199], [-3.433, 2.858, 26.185], [-0.349, 3.729, 26.192], [-2.563, 5.935, 26.183]]}}], "notes_on_the_results": {"notes": ["the search could add or remove atoms at the chemical potentials given, as if from a reservoir, and the interface energy includes what that gained; had the two crystals been their only source, with pure elements left over, the same cells would give 1.64 J/m², or less if those elements reacted in turn"]}, "run_times": ["structure search with the learned potential PET-MAD, 3 runs (195 to 257 atoms): 1,503 to 1,789 s each on 16 vCPUs (AMD EPYC).", "r²SCAN relaxation in our DFT code (195 atoms): 330 s on 16 vCPUs (AMD EPYC).", "r²SCAN single point in our DFT code (195 atoms): 296 s on 60 vCPUs (AMD EPYC)."]}